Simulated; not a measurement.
{"material": "monolayer GeS on Ta(111)", "family": "contacts to monolayer semiconductors", "design": {"channel": "GeS", "contact": "Ta", "face": "(111)"}, "system": "monolayer GeS on Ta(111)", "channel": "GeS", "contact": "Ta", "contact_structure": "bcc", "contact_face": "(111)", "method": "One unstrained sheet on a slab of the contact, relaxed in r²SCAN+rVV10 by our DFT code, with 0.1 eV of Gaussian smearing, from a structure that the learned potential PET-MAD had chosen and relaxed. The free sheet's HSE06 band edges, with spin–orbit shifts from r²SCAN in VASP, are placed by the electrostatic potential at the sheet's innermost atoms. The values are the cells' weighted mean.", "check_against_measurements": {"summary": "Against published spectra of 18 monolayers on clean conductors (such as those of Bruix et al.), hole barriers were 0.20 eV off (root mean square, and 0.64 at worst), and the change from one channel to another 0.13 eV off, while three monolayer transistors' electron barriers (Xing et al. and Liu et al.) were 0.16 to 0.63 eV under the calculated ones. The change from one contact to another is much less sure: in those spectra it was 0.23 eV off, no better than predicting no change (0.20), and in devices, mostly of thicker flakes that were calculated as one sheet, it was 0.34 eV off against 0.42, a gain that rests on one laboratory's series, with only 5 of 14 large calculated changes measured at half their size or more. One more measured contact gave no result, as its relaxation didn't settle. A later comparison, with one spectrum each of MoSSe, WSSe, PtTe₂, phosphorene, arsenene and PbI₂ (such as that of Sakano et al.), was worse: their hole barriers were 0.38 eV off (0.73 for phosphorene), and a change of channel 0.41 eV, against 0.73 for predicting none. Beyond those, only the dichalcogenides of Mo and W, PtSe₂, InSe and GaSe were compared. The other properties, the metallic compounds and most of the other contacts weren't.", "properties": {"electron barrier": {"bar": "missed, with an error of 0.23 eV in a change of contact in spectra, against 0.20 for predicting no change, though it met the bar in devices and, over all the spectra, for a change of channel", "least_change_taken_as_resolved": "0.45 eV"}, "hole barrier": {"bar": "missed, with an error of 0.23 eV in a change of contact in spectra, against 0.20 for predicting no change, though it met the bar in devices and, over all the spectra, for a change of channel", "least_change_taken_as_resolved": "0.45 eV"}}, "failed": {"a barrier's change between two contacts, against spectra": "an error in a change of 0.23 eV, against a bar of 0.40 and 0.20 for predicting no change, though it beat that against devices"}}, "limits": "This is an ideal, clean and static contact to an undoped sheet, unlike a metal that is evaporated straight onto one. The free sheet's edges are moved rigidly, which leaves out the contact's screening of the gap and the mixing of their states. Barriers read from transistors can be far lower. Only pure Fe, Co and Ni have spin, and no charge density wave is looked for, though a contact's free top layer can relax into one. The sheet can shift one thin slab's work function by up to about 0.3 eV.", "caution": "Some of these results are doubtful; see the notes after them.", "definitions": "The electron barrier is the sheet's conduction edge less the Fermi level, and the hole barrier the Fermi level less its valence edge. The spacing is between the two facing planes of atoms. The work of separation parts the two without letting either relax.", "free_sheet": {"structure": "puckered", "lattice_A": [3.532, 4.607], "ionisation_energy_eV": 5.555, "electron_affinity_eV": 3.155}, "values": {"electron_barrier_eV": 1.306, "hole_barrier_eV": 1.093, "work_function_of_slab_underside_eV": 3.917, "vacuum_level_change_on_adding_sheet_eV": 0.776, "rigid_work_of_separation_J_per_m2": 5.938, "spacing_between_outer_planes_A": 0.782}, "cells": [{"contact_thickness": "8 planes", "contact_strains": [0.021, -0.0117], "area_A2": 113.91, "weight": 0.5, "values": {"electron_barrier_eV": 1.318, "hole_barrier_eV": 1.082, "work_function_of_slab_underside_eV": 3.908, "vacuum_level_change_on_adding_sheet_eV": 0.79, "rigid_work_of_separation_J_per_m2": 5.988, "spacing_between_outer_planes_A": 0.765}, "largest_force_eV_per_A": 0.022, "structure_from_learned_potential": {"cell_A": [[0.0, 4.607, 0.0], [-24.727, 0.0, 0.0], [0.0, 0.0, 25.128]], "symbols": ["Ge", "Ge", "S", "S", "Ge", "Ge", "S", "S", "Ge", "Ge", "S", "S", "Ge", "Ge", "S", "S", "Ge", "Ge", "S", "S", "Ge", "Ge", "S", "S", "Ge", "Ge", "S", "S", "Ta", "Ta", "Ta", "Ta", "Ta", "Ta", "Ta", "Ta", "Ta", "Ta", "Ta", "Ta", "Ta", "Ta", "Ta", "Ta", "Ta", "Ta", "Ta", "Ta", "Ta", "Ta", "Ta", "Ta", "Ta", "Ta", "Ta", "Ta", "Ta", "Ta", "Ta", "Ta", "Ta", "Ta", "Ta", "Ta", "Ta", "Ta", "Ta", "Ta", "Ta", "Ta", "Ta", "Ta", "Ta", "Ta", "Ta", "Ta"], "positions_A": [[-35.713, 4.461, 13.927], [-36.203, 4.844, 17.977], [-37.965, 3.457, 17.45], [-36.046, 6.004, 15.688], [-33.967, 2.433, 15.304], [-32.48, 4.703, 18.128], [-34.351, 3.323, 17.592], [-32.429, 5.416, 15.83], [-31.355, 2.408, 13.928], [-29.158, 4.68, 16.92], [-30.686, 3.208, 17.723], [-28.588, 4.661, 14.032], [-26.571, 2.693, 14.917], [-25.464, 4.659, 17.934], [-27.242, 3.148, 17.125], [-25.512, 5.436, 15.656], [-23.425, 2.552, 13.931], [-21.978, 4.952, 17.56], [-23.621, 3.323, 17.497], [-22.191, 5.553, 14.954], [-19.354, 4.295, 13.885], [-18.419, 5.088, 17.34], [-20.119, 3.595, 17.03], [-18.545, 6.104, 14.944], [-15.256, 2.612, 13.85], [-14.899, 5.06, 17.299], [-16.666, 3.81, 16.233], [-14.25, 5.518, 14.886], [-20.601, 2.136, 13.427], [-16.588, 0.155, 13.69], [-12.441, 2.226, 13.466], [-8.221, -0.07, 13.551], [-4.043, 2.336, 13.304], [0.004, 0.096, 13.476], [-21.969, -0.06, 12.524], [-17.823, 2.374, 12.524], [-13.765, 4.567, 12.524], [-9.62, 2.241, 12.498], [-5.624, 4.646, 12.338], [-1.292, 2.362, 12.349], [-23.354, 2.303, 11.361], [-19.232, 4.607, 11.361], [-15.111, 2.303, 11.361], [-10.99, 4.607, 11.361], [-6.869, 2.303, 11.361], [-2.748, 0.0, 11.361], [0.0, 0.0, 10.555], [-20.606, 2.303, 10.555], [-16.485, 0.0, 10.555], [-12.364, 2.303, 10.555], [-8.242, 0.0, 10.555], [-4.121, 2.303, 10.555], [-1.374, 2.303, 9.615], [-21.98, 4.607, 9.615], [-17.859, 2.303, 9.615], [-13.737, 0.0, 9.615], [-9.616, 2.303, 9.615], [-5.495, 0.0, 9.615], [-2.748, 4.607, 8.475], [-23.354, 2.303, 8.475], [-19.232, 4.607, 8.475], [-15.111, 2.303, 8.475], [-10.99, 4.607, 8.475], [-6.869, 2.303, 8.475], [-4.121, 2.303, 7.77], [0.0, 0.0, 7.77], [-20.606, 2.303, 7.77], [-16.485, 0.0, 7.77], [-12.364, 2.303, 7.77], [-8.242, 0.0, 7.77], [-5.495, 0.0, 7.0], [-1.374, 2.303, 7.0], [-21.98, 0.0, 7.0], [-17.859, 2.303, 7.0], [-13.737, 0.0, 7.0], [-9.616, 2.303, 7.0]]}, "structure_after_dft": {"cell_A": [[0.0, 4.607, 0.0], [-24.727, 0.0, 0.0], [0.0, 0.0, 25.128]], "symbols": ["Ge", "Ge", "S", "S", "Ge", "Ge", "S", "S", "Ge", "Ge", "S", "S", "Ge", "Ge", "S", "S", "Ge", "Ge", "S", "S", "Ge", "Ge", "S", "S", "Ge", "Ge", "S", "S", "Ta", "Ta", "Ta", "Ta", "Ta", "Ta", "Ta", "Ta", "Ta", "Ta", "Ta", "Ta", "Ta", "Ta", "Ta", "Ta", "Ta", "Ta", "Ta", "Ta", "Ta", "Ta", "Ta", "Ta", "Ta", "Ta", "Ta", "Ta", "Ta", "Ta", "Ta", "Ta", "Ta", "Ta", "Ta", "Ta", "Ta", "Ta", "Ta", "Ta", "Ta", "Ta", "Ta", "Ta", "Ta", "Ta", "Ta", "Ta"], "positions_A": [[-35.814, 4.351, 13.88], [-36.252, 4.736, 17.918], [-37.979, 3.334, 17.265], [-35.945, 5.856, 15.584], [-33.816, 2.364, 15.212], [-32.675, 4.678, 18.199], [-34.451, 3.225, 17.557], [-32.349, 5.375, 15.869], [-31.21, 2.423, 13.945], [-29.626, 4.06, 16.495], [-30.861, 3.165, 18.129], [-28.259, 4.737, 13.746], [-26.585, 2.749, 15.066], [-25.55, 4.659, 17.932], [-27.4, 3.084, 17.179], [-25.54, 5.427, 15.648], [-23.438, 2.559, 13.93], [-22.048, 4.914, 17.511], [-23.69, 3.282, 17.513], [-22.283, 5.477, 14.896], [-19.39, 4.259, 13.869], [-18.458, 5.073, 17.339], [-20.161, 3.58, 16.938], [-18.561, 6.09, 14.881], [-15.316, 2.603, 13.856], [-14.876, 4.977, 17.287], [-16.696, 3.796, 16.251], [-14.273, 5.479, 14.841], [-20.639, 2.097, 13.44], [-16.622, 0.151, 13.649], [-12.511, 2.154, 13.509], [-8.23, -0.062, 13.556], [-3.998, 2.415, 13.297], [0.078, 0.113, 13.465], [-21.955, -0.1, 12.51], [-17.857, 2.362, 12.511], [-13.781, 4.53, 12.526], [-9.627, 2.215, 12.515], [-5.622, 4.659, 12.42], [-1.281, 2.325, 12.417], [-23.354, 2.303, 11.36], [-19.232, 4.607, 11.36], [-15.111, 2.303, 11.36], [-10.99, 4.607, 11.36], [-6.869, 2.303, 11.36], [-2.748, 0.0, 11.36], [0.0, 0.0, 10.554], [-20.606, 2.303, 10.554], [-16.485, 0.0, 10.554], [-12.364, 2.303, 10.554], [-8.242, 0.0, 10.554], [-4.121, 2.303, 10.554], [-1.374, 2.303, 9.65], [-21.98, 4.607, 9.65], [-17.859, 2.303, 9.65], [-13.737, 0.0, 9.65], [-9.616, 2.303, 9.65], [-5.495, 0.0, 9.65], [-2.748, 4.607, 8.518], [-23.354, 2.303, 8.518], [-19.232, 4.607, 8.518], [-15.111, 2.303, 8.518], [-10.99, 4.607, 8.518], [-6.869, 2.303, 8.518], [-4.121, 2.303, 7.764], [0.0, 0.0, 7.764], [-20.606, 2.303, 7.764], [-16.485, 0.0, 7.764], [-12.364, 2.303, 7.764], [-8.242, 0.0, 7.764], [-5.495, 0.0, 7.043], [-1.374, 2.303, 7.043], [-21.98, 0.0, 7.043], [-17.859, 2.303, 7.043], [-13.737, 0.0, 7.043], [-9.616, 2.303, 7.043]]}}, {"contact_thickness": "9 planes", "contact_strains": [0.021, -0.0117], "area_A2": 113.91, "weight": 0.5, "values": {"electron_barrier_eV": 1.295, "hole_barrier_eV": 1.105, "work_function_of_slab_underside_eV": 3.926, "vacuum_level_change_on_adding_sheet_eV": 0.762, "rigid_work_of_separation_J_per_m2": 5.888, "spacing_between_outer_planes_A": 0.799}, "largest_force_eV_per_A": 0.073, "structure_from_learned_potential": {"cell_A": [[0.0, 4.607, 0.0], [-24.727, 0.0, 0.0], [0.0, 0.0, 26.107]], "symbols": ["Ge", "Ge", "S", "S", "Ge", "Ge", "S", "S", "Ge", "Ge", "S", "S", "Ge", "Ge", "S", "S", "Ge", "Ge", "S", "S", "Ge", "Ge", "S", "S", "Ge", "Ge", "S", "S", "Ta", "Ta", "Ta", "Ta", "Ta", "Ta", "Ta", "Ta", "Ta", "Ta", "Ta", "Ta", "Ta", "Ta", "Ta", "Ta", "Ta", "Ta", "Ta", "Ta", "Ta", "Ta", "Ta", "Ta", "Ta", "Ta", "Ta", "Ta", "Ta", "Ta", "Ta", "Ta", "Ta", "Ta", "Ta", "Ta", "Ta", "Ta", "Ta", "Ta", "Ta", "Ta", "Ta", "Ta", "Ta", "Ta", "Ta", "Ta", "Ta", "Ta", "Ta", "Ta", "Ta", "Ta"], "positions_A": [[-35.698, 4.483, 14.899], [-36.178, 4.907, 18.973], [-37.952, 3.527, 18.462], [-36.032, 6.06, 16.674], [-33.954, 2.477, 16.294], [-32.467, 4.766, 19.108], [-34.332, 3.374, 18.592], [-32.412, 5.449, 16.799], [-31.356, 2.398, 14.889], [-29.147, 4.715, 17.908], [-30.673, 3.262, 18.737], [-28.588, 4.661, 14.991], [-26.572, 2.708, 15.889], [-25.465, 4.664, 18.918], [-27.249, 3.165, 18.107], [-25.534, 5.448, 16.637], [-23.422, 2.558, 14.894], [-21.984, 4.943, 18.525], [-23.628, 3.315, 18.467], [-22.233, 5.519, 15.907], [-19.357, 4.286, 14.848], [-18.422, 5.111, 18.303], [-20.116, 3.602, 17.997], [-18.55, 6.099, 15.902], [-15.262, 2.624, 14.819], [-14.889, 5.122, 18.256], [-16.654, 3.837, 17.224], [-14.232, 5.527, 15.845], [-20.608, 2.125, 14.409], [-16.589, 0.167, 14.646], [-12.433, 2.242, 14.449], [-8.23, -0.081, 14.53], [-4.044, 2.343, 14.28], [0.026, 0.109, 14.471], [-21.959, -0.073, 13.479], [-17.825, 2.386, 13.482], [-13.754, 4.572, 13.485], [-9.616, 2.232, 13.449], [-5.631, 4.644, 13.294], [-1.274, 2.368, 13.316], [-23.354, 2.303, 12.329], [-19.232, 4.607, 12.329], [-15.111, 2.303, 12.329], [-10.99, 4.607, 12.329], [-6.869, 2.303, 12.329], [-2.748, 0.0, 12.329], [0.0, 0.0, 11.538], [-20.606, 2.303, 11.538], [-16.485, 0.0, 11.538], [-12.364, 2.303, 11.538], [-8.242, 0.0, 11.538], [-4.121, 2.303, 11.538], [-1.374, 2.303, 10.528], [-21.98, 4.607, 10.528], [-17.859, 2.303, 10.528], [-13.737, 0.0, 10.528], [-9.616, 2.303, 10.528], [-5.495, 0.0, 10.528], [-2.748, 4.607, 9.584], [-23.354, 2.303, 9.584], [-19.232, 4.607, 9.584], [-15.111, 2.303, 9.584], [-10.99, 4.607, 9.584], [-6.869, 2.303, 9.584], [-4.121, 2.303, 8.503], [0.0, 0.0, 8.503], [-20.606, 2.303, 8.503], [-16.485, 0.0, 8.503], [-12.364, 2.303, 8.503], [-8.242, 0.0, 8.503], [-5.495, 0.0, 7.752], [-1.374, 2.303, 7.752], [-21.98, 0.0, 7.752], [-17.859, 2.303, 7.752], [-13.737, 0.0, 7.752], [-9.616, 2.303, 7.752], [-6.869, 2.303, 7.0], [-2.748, 0.0, 7.0], [-23.354, 2.303, 7.0], [-19.232, 0.0, 7.0], [-15.111, 2.303, 7.0], [-10.99, 0.0, 7.0]]}, "structure_after_dft": {"cell_A": [[0.0, 4.607, 0.0], [-24.727, 0.0, 0.0], [0.0, 0.0, 26.107]], "symbols": ["Ge", "Ge", "S", "S", "Ge", "Ge", "S", "S", "Ge", "Ge", "S", "S", "Ge", "Ge", "S", "S", "Ge", "Ge", "S", "S", "Ge", "Ge", "S", "S", "Ge", "Ge", "S", "S", "Ta", "Ta", "Ta", "Ta", "Ta", "Ta", "Ta", "Ta", "Ta", "Ta", "Ta", "Ta", "Ta", "Ta", "Ta", "Ta", "Ta", "Ta", "Ta", "Ta", "Ta", "Ta", "Ta", "Ta", "Ta", "Ta", "Ta", "Ta", "Ta", "Ta", "Ta", "Ta", "Ta", "Ta", "Ta", "Ta", "Ta", "Ta", "Ta", "Ta", "Ta", "Ta", "Ta", "Ta", "Ta", "Ta", "Ta", "Ta", "Ta", "Ta", "Ta", "Ta", "Ta", "Ta"], "positions_A": [[-35.796, 4.346, 14.862], [-36.23, 4.767, 18.888], [-37.946, 3.358, 18.211], [-35.906, 5.892, 16.528], [-33.764, 2.379, 16.167], [-32.669, 4.705, 19.162], [-34.44, 3.25, 18.555], [-32.3, 5.39, 16.822], [-31.168, 2.428, 14.932], [-29.546, 4.045, 17.584], [-30.872, 3.157, 19.141], [-28.308, 4.752, 14.705], [-26.779, 2.588, 16.154], [-25.483, 4.578, 18.881], [-27.366, 2.974, 18.34], [-25.685, 5.248, 16.561], [-23.472, 2.594, 14.928], [-22.046, 4.82, 18.42], [-23.673, 3.172, 18.37], [-22.349, 5.451, 15.831], [-19.385, 4.248, 14.845], [-18.477, 5.018, 18.278], [-20.166, 3.519, 17.769], [-18.535, 6.064, 15.854], [-15.31, 2.611, 14.838], [-14.861, 4.987, 18.248], [-16.68, 3.783, 17.215], [-14.268, 5.484, 15.802], [-20.651, 2.094, 14.433], [-16.618, 0.156, 14.616], [-12.506, 2.152, 14.463], [-8.232, -0.096, 14.525], [-3.966, 2.437, 14.26], [0.096, 0.148, 14.39], [-21.937, -0.1, 13.451], [-17.86, 2.364, 13.461], [-13.776, 4.538, 13.469], [-9.627, 2.199, 13.452], [-5.638, 4.668, 13.356], [-1.26, 2.342, 13.367], [-23.354, 2.303, 12.35], [-19.232, 4.607, 12.35], [-15.111, 2.303, 12.35], [-10.99, 4.607, 12.35], [-6.869, 2.303, 12.35], [-2.748, 0.0, 12.35], [0.0, 0.0, 11.474], [-20.606, 2.303, 11.474], [-16.485, 0.0, 11.474], [-12.364, 2.303, 11.474], [-8.242, 0.0, 11.474], [-4.121, 2.303, 11.474], [-1.374, 2.303, 10.559], [-21.98, 4.607, 10.559], [-17.859, 2.303, 10.559], [-13.737, 0.0, 10.559], [-9.616, 2.303, 10.559], [-5.495, 0.0, 10.559], [-2.748, 4.607, 9.635], [-23.354, 2.303, 9.635], [-19.232, 4.607, 9.635], [-15.111, 2.303, 9.635], [-10.99, 4.607, 9.635], [-6.869, 2.303, 9.635], [-4.121, 2.303, 8.561], [0.0, 0.0, 8.561], [-20.606, 2.303, 8.561], [-16.485, 0.0, 8.561], [-12.364, 2.303, 8.561], [-8.242, 0.0, 8.561], [-5.495, 0.0, 7.784], [-1.374, 2.303, 7.784], [-21.98, 0.0, 7.784], [-17.859, 2.303, 7.784], [-13.737, 0.0, 7.784], [-9.616, 2.303, 7.784], [-6.869, 2.303, 7.059], [-2.748, 0.0, 7.059], [-23.354, 2.303, 7.059], [-19.232, 0.0, 7.059], [-15.111, 2.303, 7.059], [-10.99, 0.0, 7.059]]}}], "notes_on_the_results": {"notes": ["in the first cell, the atoms of the sheet's lowest plane lie from 0.37 to 1.73 Å over the contact's top plane, and the barriers are means over places that differ by up to 0.52 eV", "in the second cell, the atoms of the sheet's lowest plane lie from 0.39 to 1.72 Å over the contact's top plane, and the barriers are means over places that differ by up to 0.54 eV", "a bond in the sheet has changed by over 10%, so the barriers only say where the free sheet's edges would lie"]}, "run_times": ["starting structure from the learned potential PET-MAD, 2 runs (76 to 82 atoms): 92 to 94 s each on 16 vCPUs (AMD EPYC).", "r²SCAN+rVV10 relaxation in our DFT code, 2 runs (76 to 82 atoms): 4,442 to 5,452 s each on 16 vCPUs (Intel Xeon).", "r²SCAN+rVV10 single point in our DFT code, 2 runs (76 to 82 atoms): 83 to 141 s each on 60 vCPUs (AMD EPYC).", "r²SCAN+rVV10 single points on the whole and its two parts in our DFT code, 2 runs (76 to 82 atoms): 408 to 413 s each on 16 vCPUs (AMD EPYC)."]}